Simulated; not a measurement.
{"formula": "AgF2", "space_group": "Cmce", "property": "altermagnetism and spin splitting", "method": {"name": "r²SCAN+rVV10", "program": "dft", "known_error": "Its classing of a given order agreed with a second analysis for all 137 antiferromagnets in our tests, and r²SCAN overstated the largest splitting by 40% in the one metal that we set against photoemission (Yang et al., arXiv:2405.12575)."}, "notes": ["These values belong to the calculated collinear order, which may well not be the real one, and another order would have others.", "In the calculated order, spins are opposed in all of the Ag–Ag pairs at 3.81 Å and in none at 3.98 Å. The real crystal's pattern can be another.", "The remaining notes are on the crystal's structure and ground state.", "Without a U, the gap in r²SCAN+rVV10 of a compound with moments on an open d shell can be several times too narrow.", "r²SCAN+rVV10 can choose the wrong magnetic order, or give one to a crystal that really has none."], "caution": "Some of these results are doubtful; see the notes after them.", "structure": {"cell": {"a": 5.626, "b": 5.624, "c": 5.147}, "sites": [["Ag", "4a", 0, 0, 0], ["F", "8e", 0.25, 0.1529, 0.25]], "relaxed_in": "r²SCAN+rVV10", "starting_structure": "a calculated one from the Alexandria database"}, "values": {"is_altermagnet": true, "largest_spin_moment_within_a_sphere_μB": 0.49, "wave_type": "d", "mean_splitting_in_the_top_1_eV_of_filled_states_eV": 0.042, "mean_splitting_in_the_bottom_1_eV_of_empty_states_eV": 0.028, "largest_splitting_in_those_filled_states_eV": 0.174, "is_clearly_below_other_sorts_of_order": false, "best_other_order_less_best_altermagnet_meV_per_magnetic_atom": 0.6}, "measured": ["Measured on AgF2 (orthorhombic, Pbca): ordered moment 0.66 μB (for Ag, 4.2 K)."], "ground_state": {"method": "r²SCAN+rVV10", "program": "dft", "energy_above_hull_meV_per_atom": 0, "magnetic_order": "antiferromagnetic"}, "notes_on_the_results": {"notes": ["It is an altermagnet, of d-wave type. No translation or inversion takes one spin's atoms to the other's, but a twofold rotation does. So the two spins' bands are split, with a sign that changes across two surfaces through Γ. Of the orders that were searched, the best that isn't an altermagnet lies within 1 meV per Ag of it, which is too close to rank. That compares the best order of each sort on the structure and k-points of the search's rougher runs, and so leaves out what each gains by relaxing. An order that alternates from cell to cell is no altermagnet. For each of the 5 distinct ways to double the cell, the one that is most like this order was also run, with no atom moved from this order's own relaxed structure. The lowest of those, which alternates across the (001) planes, lies 30 meV per Ag higher. The energy that is given for the best other order counts the lowest of the doubled cells too.", "The splittings leave out spin–orbit coupling, and are between each band and the same band of the other spin at its k-point. A mean splitting is over a mesh of 1,009 k-points that is skewed to keep off the planes where symmetry allows no splitting. The largest splitting found in the top 1 eV of the filled states is 0.17 eV, between −1.02 and −0.84 eV from the valence top, at a point near k = (0.14, 0.43, 0.29). Bands are paired in order of energy, which understates a splitting where they cross. Here k is in the reciprocal axes of the conventional cell.", "The remaining notes are on the crystal's structure and ground state.", "The crystal's relaxation began in space group Pbcn with 12 atoms in the primitive cell, and ended within 0.03 Å of the higher symmetry of space group Cmce."]}, "run_times": {"this_property": ["r²SCAN+rVV10 single point with band energies (6 atoms, 500 k-points, bands at 504 k-points, spin-polarised): 11 s on 16 vCPUs (AMD EPYC).", "r²SCAN+rVV10 single point, 4 runs (spin-polarised): from 11 s (6 atoms, 256 k-points) to 15 s (12 atoms, 128 k-points) on 4 vCPUs (AMD EPYC), summing to 54 s.", "r²SCAN+rVV10 single point, 2 runs (12 atoms, 128 k-points, spin-polarised): 7 s each on 16 vCPUs (AMD EPYC).", "Together these used 10 vCPU-minutes."]}}